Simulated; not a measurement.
{"formula": "Ba3InO", "space_group": "Pm-3m", "property": "surface energy and work function", "of": {"face": "(1 0 0)", "terminations": ["BaIn, with Ba2O at 2.74 Å beneath it as cut", "Ba2O, with BaIn at 2.74 Å beneath it as cut"]}, "method": {"name": "r²SCAN+rVV10 on a slab", "program": "dft", "known_error": "In our r²SCAN tests on four faces of Fe and Ni, work functions were 0.25 to 1.0 eV too low, and Fe's mean surface energy matched measurement; other magnets' are untested."}, "notes": ["The slab was started in the crystal's magnetic order, and no other was tried at the face.", "The surface stress is rough: in our test on one face of a metal, it went from 0.8 to 1.9 N/m with the mesh and the thickness.", "The cut breaks 13.3 Ba–In (3.87 Å) and 3.3 Ba–O (2.74 Å) bonds per nm², for the two new faces together.", "The slab's two sides differ, so its energy and stress are their means, and any pair of numbers is in the order of the terminations.", "The slab is bare and stoichiometric. A learned potential (PET-OMat) chose its cut and starting positions, from which r²SCAN+rVV10 relaxed it, with its middle held. A reconstruction may have been missed, and no other thickness was tried."], "caution": "The crystal's structure or ground state is in some doubt; see the notes after the results.", "structure": {"cell": {"a": 5.475}, "sites": [["Ba", "3c", 0, 0.5, 0.5], ["In", "1a", 0, 0, 0], ["O", "1b", 0.5, 0.5, 0.5]], "relaxed_in": "r²SCAN+rVV10", "starting_structure": "a calculated one, made by putting other elements into a structure from the Materials Project or the Crystallography Open Database and relaxing it with the learned potential PET-OMat", "slab": {"atoms": 10, "thickness_A": 10.9, "surface_cell": {"a": 5.47, "b": 5.47, "gamma": 90.0}}}, "values": {"mean_surface_energy_J_per_m2": 0.57, "work_function_eV": [2.75, 2.53], "mean_tensile_surface_stress_averaged_over_directions_N_per_m": 0.7, "outer_atoms_move_out_from_slab_middle_A": [{"Ba": 0.08, "In": -0.33}, {"Ba": 0.03, "O": -0.17}]}, "ground_state": {"method": "r²SCAN+rVV10", "program": "dft", "energy_above_hull_meV_per_atom": 0, "magnetic_order": "ferromagnetic"}, "notes_on_the_results": {"notes": ["Another cut of this face gives 0.67 J/m².", "The remaining notes are on the crystal's structure and ground state.", "DFT often gives a metal weak moments that the real one lacks, so this one's may not be real."]}, "run_times": {"this_property": ["The learned potential PET-OMat, first guess at the structure, which DFT may not use (5 atoms): 8 s on 4 vCPUs (Intel Xeon).", "The learned potential PET-OMat, screening and relaxations of candidate slabs, 4 runs (at most 96 atoms): from 47 s (1 face) to 2.1 min (7 faces) on 16 vCPUs (AMD EPYC), summing to 4.7 min.", "r²SCAN+rVV10 relaxation in a fixed cell, 5 runs (spin-polarised, cell with vacuum): from 46 s (15 atoms, 35 k-points, 5 steps) to 9.9 min (40 atoms, 15 k-points, 9 steps) on 16 vCPUs, summing to 14 min.", "r²SCAN+rVV10 single point, 7 runs (spin-polarised): from 44 s (10 atoms, 100 k-points, cell with vacuum) to 3.3 min (40 atoms, 35 k-points, cell with vacuum) on 16 vCPUs, summing to 12 min.", "r²SCAN+rVV10 single point, 3 runs (5 atoms, spin-polarised): from 57 s (1,029 k-points) to 2.2 min (1,190 k-points) on 4 vCPUs (Intel Xeon), summing to 4.2 min.", "Together these used 8.5 vCPU-hours.", "These runs were for 5 cuts of its faces together."]}}